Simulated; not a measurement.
{"formula": "ZrP2S6", "space_group": "P4_2/m", "property": "surface energy and band edges", "of": {"face": "(1 0 1)", "termination": "2 S, with S at 0.21 Å beneath it as cut"}, "method": {"name": "r²SCAN on a slab, with HSE06 for the band edges that are marked so", "program": "dft", "known_error": "In our tests on ten faces, ionisation energies were on average 0.4 eV off in HSE06 and 0.8 in r²SCAN, and up to 1.1 and 1.7 too low (MgO), and seven faces' affinities 0.3 and 0.4 eV off on average, and up to 0.9 and 1.2; the surface energy is untested."}, "notes": ["The cut breaks 5.0 Zr–S (2.61 to 2.90 Å) bonds per nm², for the two new faces together.", "The slab is bare and stoichiometric. A learned potential (PET-OMat) chose its cut and starting positions, from which r²SCAN relaxed it, with its middle held. A reconstruction may have been missed.", "The remaining notes are on the crystal's structure and ground state.", "The gap in r²SCAN is typically 20 to 30% too narrow, by our tests."], "structure": {"cell": {"a": 6.8, "c": 9.548}, "sites": [["Zr", "2e", 0, 0, 0.25], ["P", "4j", 0.0554, 0.3431, 0], ["S", "4j", 0.1807, 0.8405, 0], ["S", "8k", 0.207, 0.3066, 0.1791]], "relaxed_in": "r²SCAN", "starting_structure": "a calculated one from the Materials Project", "slab": {"atoms": 54, "thickness_A": 16.6, "surface_cell": {"a": 6.8, "b": 11.72, "gamma": 90.0}}}, "values": {"surface_energy_J_per_m2": 0.25, "ionisation_energy_eV": 6.42, "electron_affinity_eV": 4.51, "ionisation_energy_hse06_eV": 6.81, "electron_affinity_hse06_eV": 4.3, "gap_at_face_eV": 1.9, "tensile_surface_stress_averaged_over_directions_N_per_m": 0.3, "outer_atoms_move_out_from_slab_middle_A": {"S": -0.16}}, "ground_state": {"method": "r²SCAN", "program": "dft", "energy_above_hull_meV_per_atom": 0, "magnetic_order": "none"}, "run_times": {"this_property": ["The learned potential PET-OMat, first guess at the structure, which DFT may not use (18 atoms): 11 s on 4 vCPUs (AMD EPYC).", "The learned potential PET-OMat, screening and relaxations of candidate slabs, 3 runs (at most 128 atoms): from 77 s (1 face) to 9.4 min (14 faces) on 16 vCPUs (AMD EPYC), summing to 12 min.", "r²SCAN relaxation in a fixed cell, 8 runs (cell with vacuum): from 22 s (36 atoms, 6 k-points, 7 steps) to 3.1 min (108 atoms, 12 k-points, 7 steps) on 16 vCPUs (AMD EPYC), summing to 8.4 min.", "r²SCAN single point, 11 runs: from 10 s (36 atoms, 9 k-points, cell with vacuum) to 2.3 min (108 atoms, 24 k-points, cell with vacuum) on 16 vCPUs (AMD EPYC), summing to 8.5 min.", "r²SCAN single point (18 atoms, 30 k-points): 12 s on 4 vCPUs (AMD EPYC).", "HSE06 single point with band energies (18 atoms, 32 k-points, bands at 2 k-points): 41 s on 16 vCPUs (AMD EPYC).", "r²SCAN single point with band energies, 2 runs (18 atoms, bands at 1 k-point): 9 s (3×3×3 k-mesh) and 10 s (32 k-points) on 4 vCPUs (AMD EPYC).", "r²SCAN single point with band energies (54 atoms, 6 k-points, bands at 17 k-points, cell with vacuum): 37 s on 16 vCPUs (AMD EPYC).", "HSE06 single point, 2 runs (36 atoms, cell with vacuum): 7.8 min (9 k-points) and 11 min (4 k-points) on 16 vCPUs (AMD EPYC).", "HSE06 single point (72 atoms, 3 k-points, cell with vacuum): 35 min on 32 vCPUs (AMD EPYC).", "Together these used 32 vCPU-hours.", "These runs were for 3 cuts of its faces together."]}}